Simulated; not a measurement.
{"formula": "Ca2PaPuN4", "space_group": "P2/m", "property": "Bader charges", "method": {"name": "r²SCAN, with Bader's analysis of the density", "program": "our DFT code", "known_error": "In our tests on over 100 crystals, our DFT code's and VASP's mean charges of an element differed by 0.01 e in the median, and by about 0.3 e at most, in perchlorates, where our DFT code's match a calculation with all the electrons."}, "notes": ["A Bader charge is not an oxidation state: in a salt it's usually smaller, and in an alloy it also counts how the atoms share the space.", "Our own script averages the atoms' charges, and gives any maximum of the density on a bond between two like atoms of a non-metal or metalloid to those atoms.", "Electrons between the atoms, as in an electride, count as an atom's unless the density has a maximum there.", "The values leave out spin–orbit coupling.", "The remaining notes are on the crystal's structure and ground state.", "Few compounds of Pa have been made, so a missing competing phase is likelier than usual.", "A partly filled 5f shell has several states in r²SCAN, and a calculation can end in one that is up to 0.1 eV per atom above the lowest, with another gap and another ranking of the magnetic orders. In our tests, r²SCAN's volumes for metals with moments on plutonium ran from 6% too small to 10% too large.", "The ground state's moments on plutonium are the spins alone, without the orbital moments that spin–orbit coupling brings. The real moments on plutonium, and their order, may be quite different, and in many such metals they vanish.", "DFT can miss strong correlation in the 5f bands of protactinium and plutonium, so the real states at the Fermi level may be quite different.", "r²SCAN can give a metal moments that are too large, or that the real one lacks, and can choose the wrong order."], "caution": "The crystal's structure or ground state is in some doubt; see the notes after the results.", "values": {"mean_charges_e": {"Ca": 1.45, "Pa": 2.42, "Pu": 1.81, "N": -1.78}, "mean_basin_volumes_Å3": {"Ca": 12.6, "Pa": 16.9, "Pu": 18.1, "N": 15.9}}, "structure": {"cell": {"a": 6.05, "b": 3.554, "c": 6.115, "beta": 109.6}, "sites": [["Ca", "1a", 0, 0, 0], ["Ca", "1f", 0, 0.5, 0.5], ["Pa", "1e", 0.5, 0.5, 0], ["Pu", "1g", 0.5, 0, 0.5], ["N", "2m", 0.2801, 0, 0.7734], ["N", "2n", 0.2813, 0.5, 0.2452]], "relaxed_in": "r²SCAN", "starting_structure": "a calculated one from the Alexandria database"}, "ground_state": {"method": "r²SCAN", "program": "our DFT code", "energy_above_hull_meV_per_atom": 36, "magnetic_order": "ferromagnetic"}, "notes_on_the_results": {"notes": ["The remaining notes are on the crystal's structure and ground state.", "The ground state's bands, in r²SCAN, touch or overlap only slightly, and that functional can close a real gap.", "Spin–orbit coupling takes the ground state's density of states at the Fermi level from 0.09 to 0.15 per eV per atom."]}, "run_times": {"this_property": ["Our DFT code, r²SCAN single point with Bader charges (8 atoms, 768 k-points, spin-polarised): 59 s on 16 vCPUs (Intel Xeon)."]}}